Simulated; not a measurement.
{"formula": "SrAg2Se2", "space_group": "I4/mmm", "property": "spin–orbit splittings at the band edges", "method": {"name": "r²SCAN with spin–orbit coupling", "program": "dft", "known_error": "In our tests on 11 semiconductors with no atom heavier than tellurium, r²SCAN's split-off energies were typically 5% under the measured ones (in Carrier and Wei, arXiv:cond-mat/0403409), while its gaps are usually too narrow, and its spin splittings have had only one test against measurement (Sakano et al., arXiv:1205.3005)."}, "notes": ["The bands, and so the gap, were made self-consistent with spin–orbit coupling, with no atom moved.", "The crystal has an inversion, which with time reversal keeps every level twofold, so no band's spins are split.", "Coordinates of k are in the reciprocal axes of the conventional cell.", "The remaining notes are on the crystal's structure and ground state.", "r²SCAN puts Cu's and Ag's filled d levels too high, so such a compound's gap is typically 0.6 to 1.1 eV too narrow, and can close."], "caution": "The crystal's structure or ground state is in some doubt; see the notes after the results.", "values": {"r²SCAN_gap_without_the_coupling_eV": 0.87, "r²SCAN_gap_with_the_coupling_eV": 0.87, "valence_top_at": "near k = (0.33, 0, 1)", "conduction_bottom_at": "Γ", "valence_spin_splitting_meV": 0, "valence_spin_splitting_coefficient_α_eV_Å": 0, "conduction_spin_splitting_meV": 0, "conduction_spin_splitting_coefficient_α_eV_Å": 0}, "structure": {"cell": {"a": 4.061, "c": 14.306}, "sites": [["Ag", "4d", 0, 0.5, 0.25], ["Sr", "2a", 0, 0, 0], ["Se", "4e", 0, 0, 0.3837]], "relaxed_in": "r²SCAN", "starting_structure": "a calculated one from the Alexandria database"}, "ground_state": {"method": "r²SCAN", "program": "dft", "energy_above_hull_meV_per_atom": 75, "magnetic_order": "none"}, "notes_on_the_results": {"notes": ["Without the coupling, neither edge is a threefold level that lies clear of the other bands, so no split-off energy is given.", "The remaining notes are on the crystal's structure and ground state.", "Another structure of this formula, one from OQMD in space group P-3m1, lies 74 meV per atom below the crystal."]}, "run_times": {"this_property": ["r²SCAN+SOC single point with band energies (5 atoms, 147 k-points, with a search for the band edges over many further k-points): 9 s on 16 vCPUs (AMD EPYC)."]}}